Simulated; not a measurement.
{"material": "Fddd TiSi₂(001) on P6/mmm YSi₂(11-20)", "family": "joints between two conductors", "design": {"substrate": "YSi2 P6/mmm", "film": "TiSi2", "fit": 1}, "method": "One abrupt interface between two stoichiometric slabs in vacuum, at 0 K, with the film strained to the substrate. Indices are on the axes of each space group's standard setting. Each crystal was relaxed beforehand in r²SCAN+rVV10 in VASP. The learned potential PET-MAD ranked its faces and endings, and with D3 chose the arrangement, and but for magnetic metals and some other magnets set the film's thinning and inner displacements and each slab's far face, which DFT holds as they are. r²SCAN+rVV10 in our DFT code (PAW, 480 eV, dipole correction) relaxed up to 6 Å on each side of the interface, and the same atoms of each slab alone, for up to three pairs of endings. The values are those of the pair with the highest work of separation less the cost of its two cuts, which is the potential's less what the bare slabs gain in DFT.", "check_against_measurements": {"summary": "The works were compared with published values for 30 pairs. The 6 pairs of solid elements, whose values rest on estimated surface energies, were 0.27 J/m² off (root mean square), but the 24 of a metal on a carbide, nitride or boride, mostly measured as liquid drops and then raised by 28% (the median by which the solid metals' calculated surface energies exceed their liquids' measured surface tensions), were 1.3 J/m² too high on average, and their differences hardly beat predicting none (1.15 against 1.26 J/m²). The work functions of 41 faces, nearly all of elements, were 0.31 eV off, and 0.11 eV too low on average. Works between other compounds, and the distance, are unchecked. About a fifth of the library was added after this comparison: most of its magnets, ordered alloys and semimetals, every crystal of over 24 atoms, and those with Pr, Nd or a noble gas.", "properties": {"work of separation": {"bar": "missed, with an error in a change of 1.18 J/m², against a bar of 0.45 and 1.44 for predicting no change", "least_change_taken_as_resolved": "1.45 J/m²"}, "contact potential": {"bar": "missed, with an error in a change of 0.41 eV, against a bar of 0.30 and 0.82 for predicting no change", "least_change_taken_as_resolved": "0.45 eV"}}}, "warnings": ["Nothing tests whether the two crystals would react, or whether this interface could be grown. Other faces, endings or oxygen contents can give very different values."], "substrate": {"formula": "YSi2", "space_group": "P6/mmm", "lattice_lengths_A": [4.067, 4.067, 3.975], "face": "(11-20)", "cells_in_the_ending": 1, "outer_planes_before_relaxing": "YSi₂, YSi₂ at 2.0 Å", "bare_work_function_eV": 3.81}, "film": {"formula": "TiSi2", "space_group": "Fddd", "lattice_lengths_A": [4.777, 8.226, 8.508], "face": "(001)", "cells_in_the_ending": 1, "outer_planes_before_relaxing": "TiSi₂, TiSi₂ at 2.1 Å", "note": "The lattice lengths are the unstrained crystal's, and the bare levels the strained film's.", "bare_work_function_eV": 3.87}, "fit": "3 cells of TiSi₂(001) on 2 of YSi₂(11-20), with [010] along [0001], in 56.0 Å² and 90 atoms; the film is strained by −1.7% and −3.4% in the plane and +1.2% along its normal", "values": {"work_of_separation_J_per_m2": 1.97, "shortest_distance_across_A": 2.42, "contact_potential_eV": 0.07}, "standard_errors": {}, "definitions": {"work_of_separation_J_per_m2": "The energy to part the interface into two relaxed slabs, with the film still strained.", "shortest_distance_across_A": "The shortest distance between an atom of the substrate and one of the film.", "contact_potential_eV": "The film's work function less the substrate's, on the bare faces that join."}, "search": ["the learned potential PET-MAD, with D3's dispersion, relaxed 32 placings, and has a work of separation of 2.33 J/m² for this one", "YSi₂ ends, before relaxing and in one cell of its face, in YSi₂, YSi₂ at 2.0 Å", "TiSi₂ ends, before relaxing and in one cell of its face, in TiSi₂, TiSi₂ at 2.1 Å"], "other_endings": [], "bonding": "shortest distance across 2.42 Å (Si–Si, the film's atom first); contacts within 1.17 times their covalent radii and 0.7 Å of both atoms' shortest: Si–Si 14.3 per nm² at 2.42–2.53 Å, Ti–Si 14.3 per nm² at 2.86–2.99 Å, Si–Y 7.1 per nm² at 2.96–3.03 Å, Ti–Y 3.6 per nm² at 2.98–2.99 Å", "structure": {"cell_A": [[-7.951, 0.0, 0.0], [-3.975, -7.044, 0.0], [0.0, 0.0, 38.4]], "symbols": "Y Si Si Y Si Si Y Si Si Y Si Si Y Si Si Y Si Si Y Si Si Y Si Si Y Si Si Y Si Si Y Si Si Y Si Si Ti Si Si Ti Si Si Ti Si Si Ti Si Si Ti Si Si Ti Si Si Ti Si Si Ti Si Si Ti Si Si Ti Si Si Ti Si Si Ti Si Si Ti Si Si Ti Si Si Ti Si Si Ti Si Si Ti Si Si Ti Si Si", "substrate_atoms": 36, "positions_from_the_learned_potential_A": [[-7.96, -3.51, 7.9], [-5.96, -5.81, 7.63], [-5.97, -1.22, 7.64], [-7.95, -7.04, 9.69], [-5.97, -2.31, 9.72], [-5.97, -4.72, 9.72], [-7.95, -3.52, 11.75], [-5.96, -5.88, 11.74], [-5.96, -1.16, 11.74], [-7.95, -7.03, 13.75], [-5.98, -2.36, 13.76], [-5.97, -4.69, 13.75], [-7.94, -3.51, 15.85], [-5.92, -5.82, 15.79], [-5.91, -1.2, 15.79], [-7.96, -6.8, 17.5], [-5.82, -2.31, 18.03], [-5.82, -4.8, 18.15], [-3.98, -3.51, 7.9], [-9.94, -5.81, 7.63], [-1.99, -1.22, 7.64], [-3.98, -7.04, 9.69], [-1.99, -2.31, 9.72], [-9.94, -4.72, 9.72], [-3.98, -3.52, 11.75], [-9.94, -5.88, 11.74], [-1.98, -1.16, 11.74], [-7.95, -0.01, 13.75], [-1.98, -2.35, 13.75], [-9.92, -4.68, 13.75], [-3.98, -3.51, 15.73], [-9.99, -5.81, 15.79], [-2.02, -1.22, 15.79], [-7.95, -0.22, 17.51], [-2.22, -2.25, 18.14], [-10.15, -4.72, 18.03], [-10.01, -4.7, 30.77], [-8.73, -2.3, 30.69], [-3.34, -2.41, 30.69], [-8.02, -3.53, 28.57], [-1.36, -1.16, 28.58], [-2.75, -3.54, 28.58], [-2.05, -2.36, 26.44], [-4.75, -2.35, 26.44], [-7.31, -2.36, 26.44], [-4.04, -3.53, 24.32], [-9.3, -3.53, 24.31], [-2.76, -1.18, 24.33], [-9.99, -4.72, 22.18], [-8.71, -2.39, 22.09], [-3.34, -2.33, 22.23], [-4.06, -1.26, 20.04], [-1.31, -1.08, 20.05], [-2.8, -3.51, 20.16], [-2.06, -0.01, 30.77], [-4.75, -4.65, 30.69], [-7.31, -4.76, 30.69], [-4.05, -5.88, 28.57], [-5.34, -3.51, 28.58], [-6.73, -5.89, 28.58], [-6.03, -4.71, 26.44], [-8.72, -4.7, 26.44], [-3.34, -4.71, 26.44], [-8.01, -5.87, 24.3], [-5.33, -5.88, 24.33], [-6.74, -3.53, 24.31], [-2.06, -0.01, 22.2], [-4.75, -4.73, 22.23], [-7.34, -4.67, 22.1], [-8.02, -3.53, 19.74], [-5.29, -3.54, 20.16], [-6.79, -5.96, 20.08], [-6.03, -2.36, 30.77], [-8.73, -7.0, 30.69], [-7.31, -0.06, 30.69], [-4.05, -1.18, 28.57], [-9.32, -5.86, 28.58], [-6.73, -1.2, 28.58], [-6.03, -0.01, 26.44], [-0.77, -0.0, 26.44], [-3.34, -0.01, 26.44], [-8.02, -1.19, 24.3], [-5.33, -1.19, 24.32], [-10.71, -5.88, 24.32], [-6.05, -2.34, 22.19], [-4.73, -0.03, 22.2], [-11.31, -7.03, 22.2], [-4.04, -5.79, 20.05], [-9.34, -5.99, 20.05], [-6.72, -1.1, 20.08]], "relaxed_positions_A": [[-7.96, -3.51, 7.9], [-5.96, -5.81, 7.63], [-5.97, -1.22, 7.64], [-7.95, -7.04, 9.69], [-5.97, -2.31, 9.72], [-5.97, -4.72, 9.72], [-7.95, -3.52, 11.75], [-5.96, -5.88, 11.74], [-5.96, -1.16, 11.74], [-7.95, -7.03, 13.72], [-5.98, -2.36, 13.76], [-5.97, -4.69, 13.76], [-7.96, -3.52, 15.79], [-5.95, -5.84, 15.76], [-5.93, -1.21, 15.78], [-7.96, -6.83, 17.47], [-5.84, -2.32, 18.04], [-5.86, -4.78, 18.14], [-3.98, -3.51, 7.9], [-9.94, -5.81, 7.63], [-1.99, -1.22, 7.64], [-3.98, -7.04, 9.69], [-1.99, -2.31, 9.72], [-9.94, -4.72, 9.72], [-3.98, -3.52, 11.75], [-9.94, -5.88, 11.74], [-1.98, -1.16, 11.74], [-7.96, -0.01, 13.72], [-2.0, -2.35, 13.76], [-9.94, -4.68, 13.76], [-3.99, -3.52, 15.74], [-10.0, -5.82, 15.79], [-2.02, -1.21, 15.76], [-7.98, -0.21, 17.48], [-2.16, -2.27, 18.13], [-10.13, -4.73, 18.04], [-9.99, -4.7, 30.82], [-8.71, -2.3, 30.75], [-3.32, -2.41, 30.74], [-8.01, -3.53, 28.63], [-1.35, -1.16, 28.63], [-2.74, -3.54, 28.64], [-2.04, -2.36, 26.5], [-4.73, -2.35, 26.5], [-7.3, -2.36, 26.5], [-4.03, -3.53, 24.37], [-9.29, -3.53, 24.35], [-2.74, -1.18, 24.37], [-9.98, -4.72, 22.2], [-8.7, -2.37, 22.11], [-3.32, -2.34, 22.26], [-4.04, -1.28, 20.06], [-1.28, -1.07, 20.04], [-2.78, -3.52, 20.16], [-2.04, -0.01, 30.82], [-4.74, -4.65, 30.75], [-7.3, -4.76, 30.74], [-4.03, -5.87, 28.63], [-5.33, -3.51, 28.63], [-6.71, -5.89, 28.64], [-6.02, -4.7, 26.5], [-8.71, -4.7, 26.5], [-3.32, -4.71, 26.5], [-8.0, -5.87, 24.35], [-5.32, -5.88, 24.37], [-6.72, -3.53, 24.35], [-2.04, -0.01, 22.2], [-4.74, -4.71, 22.25], [-7.31, -4.68, 22.11], [-8.0, -3.53, 19.71], [-5.28, -3.54, 20.16], [-6.77, -5.98, 20.05], [-6.02, -2.35, 30.82], [-8.71, -7.0, 30.75], [-7.3, -0.06, 30.74], [-4.03, -1.18, 28.63], [-9.3, -5.86, 28.63], [-6.71, -1.19, 28.64], [-6.02, -0.01, 26.5], [-0.76, -0.0, 26.5], [-3.32, -0.01, 26.5], [-8.01, -1.19, 24.35], [-5.32, -1.18, 24.37], [-10.69, -5.88, 24.37], [-6.03, -2.34, 22.21], [-4.7, -0.02, 22.23], [-11.3, -7.04, 22.23], [-4.01, -5.78, 20.07], [-9.31, -5.99, 20.05], [-6.69, -1.07, 20.06]], "largest_force_eV_per_A": 0.012}, "run_times": ["structure search with the learned potential PET-MAD and D3 (90 atoms): 180 s on 16 vCPUs (AMD EPYC).", "r²SCAN+rVV10 relaxation of a slab in our DFT code, 3 runs (36 to 90 atoms): 24 to 107 s each on 16 vCPUs (AMD EPYC, Intel Xeon).", "r²SCAN+rVV10 single point of a slab in our DFT code, 3 runs (36 to 90 atoms): 32 to 136 s each on 16 vCPUs (AMD EPYC, Intel Xeon)."]}